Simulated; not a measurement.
{"formula": "BaSr3Zn", "space_group": "Pm-3m", "property": "magnetic ground state among collinear orders", "method": {"name": "r²SCAN", "program": "dft", "known_error": "On metals with no moment on V to Ni or in an f shell in our tests, it told rightly whether a magnet has a net moment or is an antiferromagnet in 4 of 7, gave moments to 7 of 18 that have no magnetic order, and made weak magnets' moments several times too large. Its competing phases and elements may have used any of our builds. Put on one zero, their energies agreed within 0.13 meV per atom in nine of ten, but about one magnetic run in fifty ended in another state."}, "notes": ["The moments are spins alone, and a site's is that within a sphere whose radius is about 0.4 of its atom's shortest bond.", "The polarisation is averaged over about 0.1 eV, and is negative since it favours the spin of the negative moments.", "r²SCAN can give a metal moments that are too large, or that the real one lacks, and can choose the wrong order."], "caution": "Some of these results are doubtful; see the notes after them.", "values": {"magnetic_order": "ferrimagnetic", "kind_of_order_is_decided_in_this_method": true, "net_moment_μB_per_formula_unit": 0.0, "site_moments_μB": {"Ba": -0.15, "Zn": 0.2}, "spin_polarisation_at_fermi_level_percent": -73, "list_of_orders": [{"order": "parallel spins on Zn", "energy_meV_per_magnetic_atom": 0}, {"order": "spins opposed in 1/6 of the Zn–Zn pairs at 6.36 Å", "energy_meV_per_magnetic_atom": 25}, {"order": "spins opposed in 1/3 of the Zn–Zn pairs at 6.36 Å", "energy_meV_per_magnetic_atom": 89}, {"order": "no moments", "energy_meV_per_magnetic_atom": 112}]}, "structure": {"cell": {"a": 6.364}, "sites": [["Ba", "1a", 0, 0, 0], ["Sr", "3c", 0, 0.5, 0.5], ["Zn", "1b", 0.5, 0.5, 0.5]], "relaxed_in": "r²SCAN", "starting_structure": "a calculated one from the Alexandria database"}, "ground_state": {"method": "r²SCAN", "program": "dft", "energy_above_hull_meV_per_atom": 45}, "notes_on_the_results": {"notes": ["By their coarse meshes of k-points, the list's energies can be several meV off.", "The sites' moments are cancelled by an opposed spin that is spread over the other atoms and between them.", "This is the lowest state found from six collinear starts. The list's distances and energies, per Zn, are from rougher runs with fewer k-points, on the structure relaxed from parallel spins. With the two compared states relaxed and with the full k-points, the best other state whose large spins aren't parallel lies 21 meV per Zn higher. The best other state turns over less often than the simplest orders do, as with two layers up and two down, or unevenly, as with one spin in four. Against parallel spins, the lowest of the simplest lies at +69 meV per Zn with the full k-points."]}}